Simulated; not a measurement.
{"material": "amorphous Sb₃₈Ge₂₄Se₃₈", "family": "infrared chalcogenide glasses", "design": {"base": "Se", "second": "Ge", "second_percent": 24, "third": "Sb", "third_percent": 38, "fourth": null, "fourth_percent": 0}, "nominal_atomic_percent": {"Ge": 24.0, "Sb": 38.0, "Se": 38.0}, "method": "One cell of this glass, which learned potentials quenched from the melt and DFT then relaxed. One cell's values scatter about the glass's. The melts were cooled under a load, which was chosen to bring six trial glasses near their measured densities. So fast a quench leaves more disorder than a real glass has, and the composition may really crystallise or unmix. VASP then calculated the cells in r²SCAN+rVV10 at one k-point, without spin. A cell counts as relaxed if no force is over 0.15 eV/Å. A learned potential proposes how the ions follow a strain or a field, and directions in which it slides are pinned. That can leave one cell's modulus a fifth too high. The moduli are Voigt's averages, an upper bound. Neighbours are counted within 0.4 Å of the sum of their covalent radii but not across four-membered rings, and their means are over the atoms. The mean bond length averages each kind of bond's median. The formation energy is from the elements' crystals and molecules, whose runs had their own cutoff and k-meshes, with no correction. The electrons' responses are plain r²SCAN's. The spectrum is of independent electrons on a finer mesh, with the empty bands raised by HSE06's shift. Tauc's line is fitted where α is 100,000 to 400,000 per cm. The index is at 1550 nm, from that spectrum alone. The index leaves out the defects' absorption, below the Tauc gap or under 0.25 eV in r²SCAN. A nearly gapless cell's index can be a fifth from the others'.", "check_against_measurements": {"summary": "Against measurements on chalcogenide films and glasses, this method's mean error, and its root-mean-square error in a change, were: density 3% low and 4% (32 cases, and 1 with no value); Young's modulus 14% low and 20% (32 cases); index 7% high and 11% (18 cases); dielectric constant κ 4% high and 24% (8 cases, and 2 with no value); Tauc gap 22% low and 29% (27 cases). Over amorphous materials of all sorts, they were 1% high and 2% for 50 bond lengths, and 1% high and 13% for 53 coordination numbers. Between like materials the Tauc gap did no better than predicting no change. There were too few cases to judge dielectric constant κ. No formation energy or thermal conductivity was compared.", "properties": {"density": {"bar": "met", "least_change_taken_as_resolved": "10%"}, "Young's modulus": {"bar": "missed, with an error in a change of 20%, against a bar of 13% and 44% for predicting no change", "least_change_taken_as_resolved": "22%"}, "refractive index": {"bar": "missed, with an error in a change of 11%, against a bar of 3.5% and 22% for predicting no change", "least_change_taken_as_resolved": "13%"}, "mean bond length": {"bar": "missed, with an error in a change of 2.7% among films, against a bar of 2% and 22% for predicting no change", "least_change_taken_as_resolved": "4%"}, "mean coordination number": {"bar": "missed, with an error in a change of 13% (15% among films), against a bar of 10% and 69% for predicting no change", "least_change_taken_as_resolved": "17%"}}, "failed": {"Tauc gap, between like materials": "an error in a change of 29%, against a bar of 9% and 24% for predicting no change"}}, "atoms_in_the_cell": {"Ge": 24, "Sb": 38, "Se": 38}, "density_g_per_cm3": 5.392, "youngs_modulus_gpa": 30.266, "mean_coordination": 2.9, "mean_bond_length_angstrom": 2.65, "formation_energy_ev_per_atom": -0.052, "refractive_index": 4.814, "tauc_gap_ev": 0.407, "bulk_modulus_gpa": 22.451, "shear_modulus_gpa": 11.866, "hse06_gap_between_levels_at_gamma_ev": 0.538, "failures": ["It gave no response to a field. The electrons didn't reach self-consistency."], "structure_from_the_learned_potential": {"cubic_cell_side_angstrom": 14.199, "positions_angstrom": {"Ge": [[10.661, 1.1, 10.395], [11.024, 8.873, 5.699], [13.731, 7.149, 3.709], [13.746, 7.366, 7.881], [11.011, 1.7, 3.897], [13.542, 3.685, 7.915], [12.335, 12.143, 2.839], [14.163, 5.541, 0.465], [2.67, 6.655, 5.504], [8.575, 10.999, 3.152], [4.509, 13.597, 6.966], [6.037, 14.186, 1.572], [7.985, 10.327, 13.625], [4.172, 11.159, 1.954], [8.56, 13.832, 13.545], [14.182, 10.125, 10.095], [2.018, 12.631, 1.956], [3.404, 1.365, 7.997], [2.633, 11.946, 12.649], [1.449, 13.487, 4.242], [7.56, 1.055, 7.957], [7.559, 4.097, 9.839], [6.074, 3.896, 5.989], [5.534, 10.985, 13.973]], "Sb": [[14.024, 0.24, 10.184], [8.396, 7.771, 6.043], [12.516, 0.681, 1.962], [2.998, 6.435, 12.863], [5.478, 7.283, 8.346], [1.099, 1.941, 4.666], [4.504, 8.92, 3.46], [5.454, 6.461, 5.546], [0.549, 2.462, 1.783], [7.473, 11.265, 7.828], [2.42, 13.1, 10.197], [1.719, 10.533, 8.08], [10.615, 9.263, 11.649], [6.525, 0.201, 10.275], [11.568, 13.292, 6.618], [3.54, 3.757, 13.811], [11.854, 4.947, 10.819], [7.179, 9.254, 9.919], [7.014, 2.857, 3.655], [11.321, 0.743, 13.554], [0.73, 2.48, 11.754], [8.339, 3.555, 7.372], [6.461, 4.13, 13.694], [10.73, 6.507, 0.779], [6.4, 5.249, 2.199], [3.587, 4.416, 2.448], [13.853, 13.795, 13.018], [8.834, 7.336, 3.194], [2.215, 0.566, 0.333], [8.235, 2.127, 11.529], [3.265, 7.102, 1.472], [5.826, 6.589, 12.268], [2.912, 8.118, 9.395], [12.364, 3.379, 13.207], [3.876, 1.428, 10.614], [5.018, 4.946, 10.03], [12.973, 11.117, 13.331], [9.598, 7.859, 9.25]], "Se": [[0.111, 11.135, 1.598], [0.781, 7.78, 1.539], [5.991, 12.343, 3.061], [4.932, 11.83, 8.509], [5.742, 13.378, 13.509], [12.774, 2.084, 5.525], [8.96, 5.819, 10.817], [0.346, 4.57, 10.287], [4.407, 10.302, 12.021], [2.267, 8.915, 4.842], [12.613, 6.925, 13.168], [11.241, 3.07, 8.97], [12.203, 11.376, 10.394], [9.942, 13.897, 4.672], [6.83, 9.832, 5.73], [7.277, 9.087, 2.12], [3.178, 12.339, 5.446], [13.674, 12.195, 4.915], [1.109, 1.062, 7.599], [6.627, 0.003, 5.993], [8.758, 11.202, 11.423], [12.537, 5.246, 2.412], [10.376, 10.938, 6.893], [13.811, 9.395, 6.755], [3.843, 3.258, 6.58], [9.561, 3.609, 3.986], [10.743, 9.33, 3.237], [0.965, 10.029, 12.377], [12.222, 5.804, 7.144], [13.545, 7.804, 10.193], [8.71, 8.101, 13.297], [8.165, 0.995, 1.363], [9.425, 11.734, 0.731], [9.584, 13.988, 8.555], [4.22, 1.314, 2.272], [0.988, 5.318, 4.503], [1.807, 6.341, 7.812], [9.76, 4.312, 14.152]]}}, "structure_relaxed_by_dft": {"cubic_cell_side_angstrom": 14.237, "positions_angstrom": {"Ge": [[10.662, 1.099, 10.479], [11.178, 8.998, 5.8], [13.662, 7.2, 3.674], [13.758, 7.388, 7.799], [11.053, 1.704, 3.959], [13.588, 3.741, 7.992], [12.312, 12.19, 2.833], [14.163, 5.587, 0.451], [2.693, 6.599, 5.401], [8.774, 11.095, 3.044], [4.5, 13.606, 7.002], [5.994, 14.09, 1.569], [8.079, 10.423, 13.461], [3.98, 11.186, 1.885], [8.586, 13.822, 13.66], [0.046, 10.235, 10.025], [1.9, 12.706, 2.069], [3.488, 1.396, 7.997], [2.66, 11.954, 12.724], [1.358, 13.611, 4.319], [7.611, 0.946, 7.987], [7.548, 4.02, 9.916], [6.195, 3.924, 6.051], [5.502, 10.645, 14.025]], "Sb": [[13.978, 0.308, 10.303], [8.398, 7.785, 6.024], [12.554, 0.693, 2.017], [2.867, 6.318, 12.857], [5.421, 7.295, 8.455], [1.074, 2.034, 4.728], [4.443, 9.016, 3.48], [5.702, 6.525, 5.606], [0.489, 2.578, 1.797], [7.43, 11.24, 7.866], [2.33, 13.159, 10.271], [1.811, 10.64, 8.018], [10.654, 9.186, 11.524], [6.568, 0.035, 10.284], [11.678, 13.355, 6.687], [3.58, 3.74, 13.986], [11.916, 5.024, 10.938], [7.18, 9.182, 9.924], [7.085, 2.9, 3.686], [11.369, 0.787, 13.63], [0.784, 2.529, 11.814], [8.397, 3.47, 7.469], [6.576, 4.175, 13.877], [10.703, 6.585, 0.673], [6.509, 5.385, 2.337], [3.662, 4.644, 2.481], [13.892, 13.836, 13.104], [9.046, 7.369, 3.207], [2.234, 0.628, 0.494], [8.177, 1.999, 11.588], [3.253, 7.273, 1.352], [5.747, 6.566, 12.437], [2.82, 8.182, 9.417], [12.559, 3.397, 13.276], [3.973, 1.321, 10.621], [5.028, 4.953, 10.119], [12.853, 11.181, 13.135], [9.547, 7.651, 9.222]], "Se": [[0.016, 11.228, 1.543], [0.744, 7.837, 1.523], [5.957, 12.228, 3.002], [4.871, 11.727, 8.498], [5.749, 13.203, 13.584], [12.813, 2.04, 5.622], [8.932, 5.712, 10.931], [0.346, 4.654, 10.325], [4.345, 10.365, 11.881], [2.262, 8.945, 4.847], [12.625, 7.011, 13.152], [11.275, 3.094, 9.096], [12.277, 11.46, 10.351], [9.96, 13.999, 4.828], [6.928, 9.909, 5.66], [7.431, 9.105, 2.202], [3.174, 12.448, 5.41], [13.67, 12.26, 4.946], [1.169, 1.202, 7.658], [6.649, 14.121, 6.022], [8.984, 11.22, 11.248], [12.484, 5.31, 2.366], [10.426, 11.014, 6.943], [13.765, 9.393, 6.613], [3.932, 3.327, 6.606], [9.62, 3.629, 3.999], [10.909, 9.46, 3.307], [0.904, 10.093, 12.35], [12.176, 5.799, 7.228], [13.673, 7.9, 10.123], [8.765, 8.115, 13.169], [8.117, 0.905, 1.47], [9.664, 11.744, 0.609], [9.657, 13.975, 8.636], [4.211, 1.233, 2.344], [0.809, 5.349, 4.536], [1.768, 6.389, 7.742], [9.743, 4.347, 14.167]]}}, "run_times": ["melt and quench on a learned NEP in LAMMPS, and an anneal on PET-MAD-S 1.6, 6 runs (100 atoms): 1,178 to 1,282 s each on 4 vCPUs (AMD EPYC).", "r²SCAN+rVV10 relaxation in VASP, 6 runs (100 atoms): 494 to 1,432 s each on 16 vCPUs (AMD EPYC).", "a step, with no result, 4 runs: 110 to 15,462 s each on 16 vCPUs (AMD EPYC, Intel Xeon).", "r²SCAN+rVV10 elastic constants in VASP, 6 runs (100 atoms): 623 to 1,251 s each on 16 vCPUs (AMD EPYC, Intel Xeon).", "HSE06 levels in VASP, 4 runs (100 atoms): 130 to 446 s each on 16 vCPUs (AMD EPYC, Intel Xeon).", "r²SCAN optical spectrum in VASP, 4 runs (100 atoms): 353 to 498 s each on 16 vCPUs (AMD EPYC)."]}